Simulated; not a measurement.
{"formula": "NaYSnCl6", "space_group": "P-31c", "property": "relaxed structure and formation energy", "method": {"name": "r²SCAN+rVV10", "program": "dft"}, "notes": ["A learned potential took the relaxation's first steps, and DFT finished it. No distortion of lower symmetry was looked for, except any that an order of spins or orbitals brings, so the crystal may be unstable against one.", "The values with spin–orbit coupling rest on a further run, with no atom moved. All the others leave it out.", "The hull is built from a list of measured and predicted phases of these elements, in the same method. Most of those were relaxed by a learned potential and then loosely by DFT, which in a few left the potential's cell as it was.", "In our tests the cohesive energies of 22 transition metals missed by 0.4 eV per atom on average, and a compound carries its elements' errors in proportion.", "Through its 6 Cl, Na shares edges with 3 Y, and corners with 6 Sn. Through its 6 Cl, Y shares edges with 3 Na, and corners with 6 Sn. Through its 6 Cl, Sn shares corners with 6 Na and 6 Y.", "Our list of phases has no other structure of this formula, so none was compared.", "The gap of a halide in r²SCAN+rVV10 is typically 25 to 35% too narrow, by our tests."], "values": {"formation_energy_eV_per_atom": -2.057, "energy_above_hull_meV_per_atom": 31, "cohesive_energy_eV_per_atom": 3.93, "band_gap_eV": 3.48, "gap_is_direct": false, "least_direct_gap_eV": 3.78, "density_g_per_cm3": 2.97, "volume_Å3_per_atom": 27.51, "magnetic_order": "none", "formation_energy_with_spin_orbit_eV_per_atom": -2.053, "band_gap_with_spin_orbit_eV": 3.43, "least_direct_gap_with_spin_orbit_eV": 3.56, "dimensions_of_bonding": 3, "is_polar": false, "nearest_neighbours_Å": {"Y–Cl": 2.64, "Na–Cl": 2.75, "Sn–Cl": 2.84}, "neighbours": {"Na": "6 Cl at 2.75 Å [NaCl₆ octahedron, angles 83 to 93°]", "Y": "6 Cl at 2.64 Å [YCl₆ octahedron]", "Sn": "6 Cl at 2.84 Å [SnCl₆ octahedron, angles 86 to 94°]", "Cl": "1 Y at 2.64 Å, 1 Na at 2.75 Å and 1 Sn at 2.84 Å"}, "shortest_distances_of_other_pairs_Å": {"Na–Y": 3.97}, "lowest_mixture_of_other_formulas": [{"formula": "NaSn2Cl5", "space_group": "Pnnm", "share_of_atoms": 0.444, "formation_energy_eV_per_atom": -1.456, "structure_is_from": "the Materials Project"}, {"formula": "NaYCl4", "space_group": "P-1", "share_of_atoms": 0.333, "formation_energy_eV_per_atom": -2.521, "structure_is_from": "the Materials Project"}, {"formula": "YCl3", "space_group": "Cmcm", "share_of_atoms": 0.222, "formation_energy_eV_per_atom": -2.705, "structure_is_from": "our own calculations"}], "energy_above_that_mixture_meV_per_atom": 31}, "structure": {"cell": {"a": 6.87, "c": 12.113}, "sites": [["Na", "2c", "1/3", "2/3", 0.25], ["Y", "2d", "2/3", "1/3", 0.25], ["Sn", "2b", 0, 0, 0], ["Cl", "12i", 0.012, 0.3539, 0.6269]], "relaxed_in": "r²SCAN+rVV10", "before_relaxation": {"source": "a calculated one from the Alexandria database", "space_group": "P-31c", "cell": {"a": 7.001, "c": 12.355}, "sites": [["Na", "2c", "1/3", "2/3", 0.25], ["Y", "2d", "2/3", "1/3", 0.25], ["Sn", "2b", 0, 0, 0], ["Cl", "12i", 0.018, 0.3529, 0.6288]]}}, "notes_on_the_results": {"notes": ["The formation energy is relative to bcc Na, hcp Y (ferromagnetic in r²SCAN+rVV10, unlike the real metal; the moments lower that metal by about 40 meV per Y atom), grey Sn and Cl₂ molecules.", "The YCl₃ in the mixture lies 29 meV per atom below a measured form, which is in space group C2/m (COD 1528118).", "No moments survive from a start with parallel spins.", "The band gap is indirect, from Γ to M. The least direct gap lies at Γ."], "on_the_method": {"known_error": "On compounds with a large volume per atom in our tests, it missed measured formation enthalpies by 0.06 eV per atom and volumes by 1.7% on average. Its competing phases and elements may have used any of our builds. Put on one zero, their energies agreed within 0.13 meV per atom in nine of ten, but about one magnetic run in fifty ended in another state."}}, "run_times": {"relaxation_and_ground_state": ["The learned potential PET-MAD, first guess at the structure, which DFT may not use (18 atoms): 11 s on 4 vCPUs (Intel Xeon).", "r²SCAN+rVV10 single point, 3 runs (18 atoms): from 13 s (75 k-points) to 31 s (32 k-points, spin-polarised) on 4 vCPUs, summing to 57 s.", "r²SCAN+rVV10 relaxation (18 atoms, 32 k-points, 6 steps): 10 s on 16 vCPUs (Intel Xeon).", "r²SCAN+rVV10 single point with band energies (18 atoms, 32 k-points, bands at 25 k-points): 21 s on 16 vCPUs (Intel Xeon).", "r²SCAN+rVV10 single point with band energies (18 atoms, 32 k-points, bands at 9 k-points): 24 s on 4 vCPUs (Intel Xeon).", "r²SCAN+rVV10+SOC single point with band energies (18 atoms, 18 k-points, bands at 9 k-points): 13 s on 16 vCPUs (Intel Xeon).", "Together these used 18 vCPU-minutes."]}}